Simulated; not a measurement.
{"material": "A free film of monoclinic (P2₁/c) HfO2 with (111) faces, 3 layers of cations thick, with its lattice free, bare", "series": ["A free film of monoclinic (P2₁/c) HfO2 with (111) faces, 3 layers of cations thick, bare. What changes is the strain.", "A free film of monoclinic (P2₁/c) HfO2 with (111) faces, with its lattice free, bare. What changes is the thickness.", "A free film of HfO2 with faces that come from the fluorite cube's {111}, 3 layers of cations thick, with its lattice free, bare. What changes is the phase and its face.", "A free film of a compound in the phase monoclinic (P2₁/c) with (111) faces, 3 layers of cations thick, with its lattice free, bare. What changes is the compound."], "method": "Plane-wave PAW DFT in VASP 6.6.1, with static nuclei and a 600 eV cutoff, on a neutral periodic film of Hf12O24 with 14 Å of vacuum and a dipole correction. It was cut from the crystal's r²SCAN+rVV10 structure (indexed on a cell of 5.087, 5.183 and 5.249 Å at 90.0°, 99.3° and 90.0°), with a face of 7.262 × 7.377 Å at 114.9°. Energies are on a 1×2 k-mesh that is shifted off Γ. Levels are on a 2×2 one with Γ, which can miss a band's edge, and so are HSE06's energies, as differences from r²SCAN+rVV10's. One-shot HSE06 is HSE06's energy and levels on r²SCAN+rVV10's orbitals, without self-consistency. There is no vibrational energy, substrate or electrode. It began as the film that was found at that lattice with the help of the learned potential PET-MAD, whose search is in its own record, and r²SCAN+rVV10 then relaxed its atoms and its face's cell, with steps from PET-MAD. Areas are those before that, and its bonds are compared with the crystal's with that strain undone. Every atom was free, with no symmetry. The other functionals' values are single points on that structure and on its crystal's. By our own marks, a film keeps its phase if at most a twentieth of its middle layers' bonds break, as few are new, and as vectors they lie within 0.42 Å of the crystal's on average. A bond that moves by over 1.2 Å counts as broken.", "known_errors": ["r²SCAN+rVV10's bare surface energies, as means over Wulff shapes, against 17 measured on oxides, nearly all by calorimetry on powders: 28% off on average (our mark is 25%), and 7 are too large in size; the changes between them are 79% off (mark 50%), and 37 of 49 go the right way. This missed our marks. The measurements disagree too: monoclinic ZrO2 has 3.45 J/m² by its heat of solution (Radha et al., 2009), and 1.93 by that of adsorbing water (Drazin and Castro, 2015).", "r²SCAN+rVV10's shifts of the outer atoms, against 18 from diffraction on TiO2, Al2O3, MgO and ZnO: 64% off on average (our mark is 40%), and 12 are too large in size; 16 of 18 have the right sign. This missed our marks.", "The crystals' ionisation energies in HSE06, one-shot or self-consistent, against 9 from photoemission on oxides and GaN: 7% off on average (our mark is 10%), and 3 are too large in size; the changes between them are 71% off (mark 50%), and 24 of 27 go the right way. This missed our marks.", "A search with twice the effort, from another seed, found a lower form, by over 0.02 J/m², in 0 of 40 bare films that keep their phase. The largest gain was 0.00 J/m², or 0% of their mean surface energy.", "The records give the forms so found, but a film with no such start may have missed as much.", "In PBEsol, Quantum ESPRESSO's energies for each area differ from VASP's by 1.1% on average, in 82 of our bare films.", "On average over the 348 of our bare HfO2 films that had both, one-shot HSE06 differs from self-consistent HSE06 by 0.3% in the energy for each area, +0.05 eV (+0.6%) in the ionisation energy and +0.13 eV (+2.5%) in the gap.", "Another code, our DFT code, with its own PAW files, puts the polar, antipolar and tetragonal crystals' r²SCAN+rVV10 energies over the monoclinic's within 2.1 meV per cation of VASP's, and within 3.5%."], "thickness_at_the_crystal's_density_nm": 0.84, "r²SCAN+rVV10_phase": "Of the 56 bonds that its middle has as cut, it has broken 0, and it has made 0 new. As vectors they lie 0.22 Å from the crystal's. The coordination there is 6.6. So it keeps its phase.", "energies": {"about": "The film's energy over that of its crystal, for the area of its two faces, so it's their mean.", "surface_energy_J_per_m2": {"r²SCAN+rVV10": 1.597, "r²SCAN": 1.378, "PBEsol": 1.288, "LDA": 1.48, "one-shot HSE06": 1.234, "HSE06": 1.23, "spread_as_percent_of_the_main_value": 23}, "the_compound's_usual_phase": "monoclinic (P2₁/c)", "the_film's_energy_over_that_phase's_crystal_meV_per_cation": {"r²SCAN+rVV10": 807.4, "r²SCAN": 696.5, "PBEsol": 651.2, "LDA": 748.3, "one-shot HSE06": 623.6, "HSE06": 621.7}}, "r²SCAN+rVV10_stress": {"principal_strains_percent": [-0.25, -3.86], "energy_gained_by_freeing_the_lattice_meV_per_cation": 54.5}, "levels_eV": {"the_top's_vacuum_over_the_bottom's": {"r²SCAN+rVV10": 0.0, "r²SCAN": 0.0, "PBEsol": 0.0, "LDA": 0.0, "HSE06": 0.0}, "about_the_edges": "Against the vacuum beside each face. The film's own edges are its last filled and first empty levels, wherever in the film they lie. The crystal's edges are those of the bulk, placed by the mean potential at the middle layers' cations, so they leave out surface states and confinement.", "the_film's_own_edges": {"r²SCAN+rVV10": {"top": {"ionisation_energy": 7.27, "electron_affinity": 2.58}, "bottom": {"ionisation_energy": 7.27, "electron_affinity": 2.58}, "gap": 4.69}, "one-shot HSE06": {"top": {"ionisation_energy": 8.02, "electron_affinity": 2.1}, "bottom": {"ionisation_energy": 8.02, "electron_affinity": 2.1}, "gap": 5.92}, "HSE06": {"top": {"ionisation_energy": 7.98, "electron_affinity": 2.18}, "bottom": {"ionisation_energy": 7.98, "electron_affinity": 2.18}, "gap": 5.8}}, "the_crystal's_edges": {"r²SCAN+rVV10": {"top": {"ionisation_energy": 7.37, "electron_affinity": 2.81}, "bottom": {"ionisation_energy": 7.37, "electron_affinity": 2.81}, "gap": 4.56}, "one-shot HSE06": {"top": {"ionisation_energy": 8.1, "electron_affinity": 2.35}, "bottom": {"ionisation_energy": 8.1, "electron_affinity": 2.35}, "gap": 5.75}, "HSE06": {"top": {"ionisation_energy": 8.07, "electron_affinity": 2.41}, "bottom": {"ionisation_energy": 8.07, "electron_affinity": 2.41}, "gap": 5.65}}}, "r²SCAN+rVV10_structure": {"about": "Coordinations are Hoppe's effective ones, with their weighted bond lengths. An anion's charge is Bader's, with its hydrogens'. A face's anions are those down to 1.2 Å under its outer layer of cations.", "space_group_within_0.05_A": "P-1", "its_cut_leaves_two_like_faces": true, "the_crystal": {"coordination": 6.8, "bond_A": 2.125, "bader_charge_e": 2.65, "anions": ["4 O on 3 cations at 2.08 Å, -1.30 e", "4 O on 4 cations at 2.19 Å, -1.35 e"]}, "layers_of_cations_from_the_top": {"coordination": [5.6, 6.6, 5.6], "bond_A": [2.086, 2.103, 2.086], "bader_charge_e": [2.62, 2.65, 2.62]}, "spacings_between_them_A": [2.852, 2.852], "their_changes_from_the_crystal's_percent": [1.5, 1.5], "each_face's_anions_and_any_foreign_ones_inside": {"top": ["2 O on 2 cations at 1.98 Å, -1.26 e", "4 O on 3 cations at 2.12 Å, -1.33 e", "2 O on 4 cations at 2.19 Å, -1.34 e"], "bottom": ["2 O on 2 cations at 1.98 Å, -1.26 e", "4 O on 3 cations at 2.12 Å, -1.33 e", "2 O on 4 cations at 2.19 Å, -1.34 e"]}, "cell_A": [[7.034, 0.105, 0.0], [-2.911, 6.582, 0.0], [0.0, 0.0, 21.9]], "fractional_positions": {"O": "0.0689 0.5610 0.6806; 0.6996 0.6611 0.6700; 0.2527 0.2648 0.6666; 0.6827 0.1632 0.6581; 0.9072 0.9876 0.6074; 0.3086 0.8728 0.6062; 0.8465 0.4818 0.5827; 0.4620 0.5741 0.5803; 0.4530 0.2332 0.5505; 0.0733 0.3189 0.5420; 0.6173 0.9364 0.5329; 0.0285 0.8126 0.5242; 0.2596 0.6527 0.4758; 0.6709 0.5290 0.4671; 0.2148 0.1464 0.4580; 0.8351 0.2321 0.4495; 0.8262 0.8912 0.4197; 0.4416 0.9835 0.4173; 0.9796 0.5925 0.3938; 0.3810 0.4777 0.3926; 0.6054 0.3021 0.3419; 0.0355 0.2005 0.3334; 0.5886 0.8042 0.3300; 0.2192 0.9043 0.3194", "Hf": "0.0003 0.3043 0.6362; 0.5341 0.3663 0.6346; 0.9993 0.7451 0.6265; 0.5875 0.8544 0.6237; 0.3470 0.9610 0.5101; 0.9093 0.0285 0.5026; 0.3789 0.4369 0.4974; 0.9411 0.5044 0.4899; 0.7007 0.6110 0.3763; 0.2889 0.7202 0.3735; 0.7541 0.0990 0.3654; 0.2879 0.1610 0.3638"}}, "run_times": ["a crystal's r²SCAN+rVV10 relaxation in VASP, with steps from PET-MAD, 3 runs (12 to 24 atoms): 415 to 482 s each on 16 vCPUs (AMD EPYC).", "a search of the faces with the learned potential PET-MAD, 2 runs (36 atoms): 272 to 279 s each on 16 vCPUs (AMD EPYC, Intel Xeon).", "a film's r²SCAN+rVV10 relaxation in VASP, with steps from PET-MAD, 2 runs (36 atoms): 410 to 840 s each on 16 vCPUs (AMD EPYC, Intel Xeon).", "relaxations with the learned potential PET-MAD (36 atoms): 28 s on 8 vCPUs (Intel Xeon).", "a film's single points in VASP, in r²SCAN+rVV10, r²SCAN, PBEsol and the LDA, with Bader's charges by critic2 (36 atoms): 441 s on 16 vCPUs (AMD EPYC).", "a film's one-shot HSE06 single point in VASP, after one in r²SCAN+rVV10 (36 atoms): 343 s on 16 vCPUs (AMD EPYC).", "a film's HSE06 single point in VASP, after one in r²SCAN+rVV10 (36 atoms): 1,451 s on 32 vCPUs (AMD EPYC).", "a crystal's single points in VASP, in r²SCAN+rVV10, r²SCAN, PBEsol and the LDA, with Bader's charges by critic2 (12 atoms): 330 s on 8 vCPUs (AMD EPYC).", "a crystal's one-shot HSE06 single point in VASP, after one in r²SCAN+rVV10, 2 runs (12 atoms): 135 to 345 s each on 8 vCPUs (AMD EPYC).", "a crystal's HSE06 single point in VASP, after one in r²SCAN+rVV10, 2 runs (12 atoms): 583 to 718 s each on 32 vCPUs (AMD EPYC, Intel Xeon).", "a crystal's single points in VASP, in r²SCAN+rVV10, r²SCAN, PBEsol and the LDA, with Bader's charges by critic2 (12 atoms): 176 s on 16 vCPUs (AMD EPYC).", "a crystal's r²SCAN+rVV10 relaxation in VASP, with steps from PET-MAD, 6 runs (12 atoms): 264 to 519 s each on 8 vCPUs (AMD EPYC)."]}